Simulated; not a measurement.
{"formula": "C9H27Si3Sn", "space_group": "R32", "property": "band gap", "method": {"name": "HSE06, without phonons or spin–orbit coupling, but for the values that name the coupling", "program": "dft", "known_error": "In our tests on crystals of molecules or rare-gas atoms, HSE06's gap was 2 to 4.6 eV narrower than our G₀W₀'s and 3.8 narrower than one measured band gap, though 0.3 above one edge of absorption."}, "notes": ["HSE06's band edges were sought on its k-mesh, at points where the ground state's bands lie at or near their edges, and where its own levels pointed to a narrower gap. So a place that symmetry doesn't fix is usually taken from those bands, and is only rough.", "The change that spin–orbit coupling makes to the gap is from HSE06 made self-consistent with it.", "Coordinates of k are in the reciprocal axes of the conventional cell."], "caution": "The crystal's structure or ground state is in some doubt; see the notes after the results.", "values": {"band_gap_eV": 4.64, "gap_type": "indirect", "valence_top_at": "zone-boundary point k = (0.5, 0.5, 0)", "conduction_bottom_at": "Γ", "least_direct_gap_eV": 4.76, "least_direct_gap_at": "near k = (0, 0, 0.32)", "band_gap_with_spin_orbit_eV": 4.59, "least_direct_gap_with_spin_orbit_eV": 4.69}, "structure": {"cell": {"a": 16.43, "c": 11.733}, "sites": [["Sn", "6c", 0, 0, 0.1195], ["Si", "18f", 0.0812, 0.1665, 0.2083], ["C", "18f", -0.003, 0.2159, 0.8053], ["C", "18f", 0.0562, 0.8997, 0.3645], ["C", "18f", 0.0841, 0.616, 0.81], ["H", "18f", -0.0164, 0.8446, 0.3794], ["H", "18f", 0.0374, 0.2901, 0.23], ["H", "18f", 0.0195, 0.5875, 0.8605], ["H", "18f", 0.0667, 0.9635, 0.4067], ["H", "18f", 0.0147, 0.238, 0.8939], ["H", "18f", -0.0256, 0.756, 0.1412], ["H", "18f", 0.0766, 0.8081, 0.0562], ["H", "18f", 0.0631, 0.2404, 0.7591], ["H", "18f", 0.1019, 0.8782, 0.4068]], "relaxed_in": "r²SCAN+rVV10", "starting_structure": "a measured one from the Crystallography Open Database"}, "ground_state": {"method": "r²SCAN+rVV10", "program": "dft", "energy_above_hull_meV_per_atom": 64, "band_gap_eV": 3.98, "band_gap_with_spin_orbit_eV": 3.94, "magnetic_order": "none"}, "notes_on_the_results": {"notes": ["The remaining notes are on the crystal's structure and ground state.", "The crystal's relaxation moved far from the starting structure."]}, "run_times": {"this_property": ["HSE06 single point with band energies, 2 runs (80 atoms): 35 s (2×2×2 k-mesh, bands at 1 k-point) and 52 s (4 k-points, bands at 2 k-points) on 32 vCPUs (Intel Xeon).", "HSE06+SOC single point with band energies (80 atoms, 4 k-points, bands at 2 k-points): 5.5 min on 32 vCPUs (Intel Xeon).", "Together these used 3.7 vCPU-hours."]}}